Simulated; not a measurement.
{"formula": "MgHgSi2As4", "space_group": "I-4", "property": "Seebeck coefficient against doping and temperature", "of": {"carriers": "electrons"}, "method": {"name": "Boltzmann equation at a constant relaxation time, on HSE06's bands with spin–orbit coupling, as our own script fitted them to its levels and r²SCAN's", "program": "The DFT code and BoltzTraP2 26.3.1"}, "notes": ["BoltzTraP2 interpolated the bands from 336 k-points that symmetry leaves distinct, and misses further points near the edges by about 1 meV.", "Each mass is that of one parabolic band with as many electrons and the same conductivity or Seebeck coefficient.", "The values without an axis are for grains of all orientations side by side.", "While one sign of carrier conducts, the coefficient depends on how the relaxation time changes with energy, and not on its length. The second set of values has scattering in proportion to the density of states, which in doped crystals missed measurements by more, nearly always falling short, and sometimes had the wrong sign.", "Doping only moves the Fermi level in the static crystal's bands, which is crude at 10²¹ per cm³. Phonon drag and polarons are left out, and whether the crystal can be so doped or so heated isn't calculated."], "caution": "Some of these results are doubtful; see the notes after them.", "values": {"net_doping_per_cm3": [1e+18, 1e+19, 1e+20, 1e+21], "seebeck_coefficient_microvolt_per_K": {"300 K": [-234, -103, -56, null], "600 K": [-373, -210, -107, null], "900 K": [-476, -294, -156, null]}, "seebeck_coefficient_with_scattering_by_density_of_states_microvolt_per_K": {"300 K": [-172, -27, -18, null], "600 K": [-262, -89, -26, null], "900 K": [-337, -152, -42, null]}, "seebeck_coefficient_by_axis_microvolt_per_K": {"a": {"300 K": [-236, -104, -55, null], "600 K": [-373, -209, -106, null], "900 K": [-475, -292, -154, null]}, "c": {"300 K": [-225, -101, -58, null], "600 K": [-371, -213, -112, null], "900 K": [-482, -301, -165, null]}}, "conductivity_over_relaxation_time_1e18_per_ohm_m_s": {"300 K": [0.22, 1.9, 13, null], "600 K": [0.18, 1.7, 13, null], "900 K": [0.15, 1.4, 12, null]}, "conductivity_over_relaxation_time_by_axis_1e18_per_ohm_m_s": {"a": {"300 K": [0.26, 2.3, 16, null], "600 K": [0.22, 2.0, 16, null], "900 K": [0.18, 1.8, 14, null]}, "c": {"300 K": [0.13, 0.98, 7.7, null], "600 K": [0.1, 0.9, 7.3, null], "900 K": [0.084, 0.81, 6.9, null]}}, "undoped_seebeck_coefficient_microvolt_per_K": {"900 K": -554}, "undoped_seebeck_coefficient_with_scattering_by_density_of_states_microvolt_per_K": {"900 K": -798}, "undoped_seebeck_coefficient_by_axis_microvolt_per_K": {"a": {"900 K": -616}, "c": {"900 K": -328}}, "undoped_conductivity_over_relaxation_time_1e18_per_ohm_m_s": {"900 K": 0.00061}, "undoped_conductivity_over_relaxation_time_by_axis_1e18_per_ohm_m_s": {"a": {"900 K": 0.00072}, "c": {"900 K": 0.00039}}, "undoped_carriers_of_each_sign_per_cm3": {"900 K": 3300000000000000.0}, "fermi_level_above_the_conduction_band_bottom_eV": {"300 K": [0.0, 0.11, 0.29, null], "600 K": [-0.07, 0.07, 0.28, null], "900 K": [-0.19, 0.0, 0.24, null]}, "conductivity_mass_in_electron_masses": {"300 K": [0.13, 0.15, 0.21, null], "600 K": [0.16, 0.17, 0.22, null], "900 K": [0.19, 0.2, 0.24, null]}, "seebeck_mass_in_electron_masses": {"300 K": [0.13, 0.17, 0.41, null], "600 K": [0.2, 0.24, 0.42, null], "900 K": [0.29, 0.32, 0.46, null]}, "highest_power_factor_over_relaxation_time_1e10_W_per_m_K2_s": {"300 K": 4.3, "600 K": 19, "900 K": 43}, "doping_at_that_power_factor_per_cm3": {"300 K": 7e+19, "600 K": 4e+20, "900 K": 5e+20}, "seebeck_coefficient_at_that_power_factor_microvolt_per_K": {"300 K": -67, "600 K": -67, "900 K": -96}, "with_a_coefficient_of_at_least_100_microvolt_per_K": {"highest_power_factor_over_relaxation_time_1e10_W_per_m_K2_s": {"300 K": 2.1, "600 K": 15, "900 K": 41}, "doping_at_that_power_factor_per_cm3": {"300 K": 1e+19, "600 K": 1e+20, "900 K": 4e+20}, "seebeck_coefficient_at_that_power_factor_microvolt_per_K": {"300 K": -101, "600 K": -101, "900 K": -100}}, "gap_of_these_bands_eV": 1.46}, "structure": {"cell": {"a": 5.901, "c": 10.878}, "sites": [["Mg", "2a", 0, 0, 0], ["Hg", "2c", 0, 0.5, 0.25], ["Si", "2b", 0, 0, 0.5], ["Si", "2d", 0, 0.5, 0.75], ["As", "8g", 0.2115, 0.2543, 0.6225]], "relaxed_in": "r²SCAN", "starting_structure": "a calculated one from the Open Quantum Materials Database"}, "ground_state": {"method": "r²SCAN", "program": "dft", "energy_above_hull_meV_per_atom": 17, "magnetic_order": "none"}, "notes_on_the_results": {"notes": ["The bands are r²SCAN's, corrected by a fit to HSE06's own levels at 52 k-points. Near the edges the fit misses a point that is left out of it by about 2 meV, on average.", "The bands have a gap of 1.46 eV, against a gap of 1.08 eV in r²SCAN with spin–orbit coupling.", "Within 0.3 eV of their bottom, the conduction bands have minima at Γ (one valley) and at the zone-boundary point k = (0.5, 0.5, 0) (2 valleys, 0.16 eV higher). Here k is in the reciprocal axes of the conventional cell. Valleys with a barrier of under 15 meV between them count as one.", "The undoped values hang on the gap, and the coefficient above all on the assumption that electrons and holes have the same relaxation time. At 900 K they hold only for a perfect crystal, since a real one's defects can outnumber so few carriers. At 900 K the coefficient can be tens of μV/K off, since the sums count no state over 18 kT from the Fermi level. At 300 and 600 K the gap is too wide for the sums to give them.", "A null Seebeck coefficient at one doping is where the Fermi level would lie over 0.5 eV beyond the gap, which wasn't calculated.", "The highest power factor is sought among the dopings of 10¹⁷ to 10²¹ per cm³ that give the coefficient the carriers' own sign, and leave the Fermi level within 0.5 eV of the gap. At 600 and 900 K it is still rising at one of those limits. At 300, 600 and 900 K its coefficient is under 100 μV/K in size, so the carriers' own conduction of heat would leave a poor thermoelectric.", "The remaining notes are on the crystal's structure and ground state.", "Without spin–orbit coupling, a narrow gap in r²SCAN of a compound of Sb, Te, Hg or Tl can be too wide as well as too narrow."], "on_the_method": {"known_error": "In our only tests with gaps over 1 eV in r²SCAN, on three oxides and TiCoSb, whose gaps reach 2.2 eV, it fell short of all 14 measured coefficients, typically by a third."}}, "run_times": {"this_property": ["r²SCAN+SOC single point with band energies, 7 runs (8 atoms, 4×4×4 k-mesh): from 11 s (bands at 10 k-points) to 45 s (bands at 131 k-points) on 16 vCPUs, summing to 3.1 min.", "r²SCAN+SOC single point with band energies (8 atoms, 4×4×4 k-mesh, bands at 5 k-points): 23 s on 4 vCPUs (AMD EPYC).", "Gaussian-process model of a hybrid's correction to the bands, 3 runs: 2 to 4 s each on 4 vCPUs (Intel Xeon), summing to 9 s.", "HSE06+SOC single point with band energies, 2 runs (8 atoms, 16 k-points, light settings): 3.7 min (bands at 27 k-points) and 3.7 min (bands at 20 k-points) on 16 vCPUs (AMD EPYC).", "BoltzTraP2, band interpolation and Boltzmann transport (8 atoms, 14 bands, 336 irreducible k-points): 20 s on 4 vCPUs (Intel Xeon).", "BoltzTraP2, band interpolation and search for valleys (8 atoms, 14 bands, 336 irreducible k-points): 13 s on 4 vCPUs (Intel Xeon).", "Together these used 2.9 vCPU-hours."]}}